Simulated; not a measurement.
{"formula": "Sr3Ir2Ge4", "space_group": "C2/m", "property": "orbital make-up of the electronic states", "method": {"name": "r²SCAN, with Löwdin's projections of the states", "program": "our DFT code", "known_error": "In our tests on 61 crystals, our DFT code and VASP agreed within 0.05 eV on a centre and 1 point on a share nine times in ten, but another choice of orbitals often changes a share by 10 to 60% of itself, and typically moves a centre by 0.1 eV, or by 0.3 for an early metal's d and 0.7 for a metal's p."}, "notes": ["Our DFT code projects the states on free atoms' orbitals, made orthogonal by Löwdin's method, and our own script averages over energy, so counts and shares are approximate.", "A shell's centre is the mean energy of the middle 80% of its filled states, over all its element's atoms, and its marks are the means around their 10% and 90% points. Its count includes its share of the bonds, so a formally empty shell has one too.", "Energies are from the Fermi level, and states are counted down to −12 eV, or −17 for Ge 4s and Ge 4p. A shell may have gaps between its marks, so its centre is a mean and needn't be a level. Weight in a distant band can pull a mark far out, and the centre too.", "Densities of states are of both spins, and are converged to about 5%, except beside narrow peaks and in dips. Those at the Fermi level are averaged over about 0.1 eV, so beside a steep edge they take in its tail.", "The rest of the states lies in shells that aren't named, such as most elements' outer s, or in no orbital, as between the atoms. Most metals' empty p shells aren't projected on, so their neighbours' counts and shares take in part of that weight.", "The empty d shell of Sr is projected on for the shares, and not for the counts.", "The d shell of Sr is wide enough to take in part of the neighbours' states, so its weight at the Fermi level can be too high.", "These states are calculated without spin–orbit coupling, which would split Ir 5d."], "values": {"filled_shells": {"Ir 5d": {"electrons_per_atom": 8.3, "centre_eV": -2.42, "lower_mark_eV": -4.2, "upper_mark_eV": -1.0}, "Ge 4s": {"electrons_per_atom": 1.5, "centre_eV": -8.66, "lower_mark_eV": -10.4, "upper_mark_eV": -3.8}, "Ge 4p": {"electrons_per_atom": 3.1, "centre_eV": -2.77, "lower_mark_eV": -5.7, "upper_mark_eV": -0.5}}, "states_at_the_fermi_level_per_eV_per_atom": 0.42, "mean_states_per_eV_per_atom_in_ranges_from_the_fermi_level": {"−1.5 to 0 eV": 0.52, "−0.3 to 0 eV": 0.59, "0 to 0.3 eV": 0.47, "0 to 1.5 eV": 0.41}, "shares_at_the_fermi_level_percent": {"Ge 4p": 40, "Ir 5d": 28, "Sr 4d": 20, "Ge 4s": 4, "the rest": 9}, "states_at_the_fermi_level_per_eV_per_atom_of_its_element": {"Sr 4d": 0.25, "Ir 5d": 0.52, "Ge 4s": 0.038, "Ge 4p": 0.38}}, "structure": {"cell": {"a": 12.059, "b": 4.093, "c": 8.986, "beta": 97.14}, "sites": [["Sr", "2a", 0, 0, 0], ["Sr", "4i", 0.3355, 0, 0.3429], ["Ir", "4i", 0.387, 0, 0.7239], ["Ge", "4i", 0.0581, 0, 0.3769], ["Ge", "4i", 0.2743, 0, 0.9281]], "relaxed_in": "r²SCAN", "starting_structure": "a calculated one from the Alexandria database"}, "ground_state": {"method": "r²SCAN", "program": "our DFT code", "energy_above_hull_meV_per_atom": 76, "magnetic_order": "none"}, "notes_on_the_results": {"notes": ["Within 1.5 eV of the Fermi level the density of states, per eV and atom and averaged over about 0.1 eV, is highest (0.71) at −0.25 eV. Within 1.5 eV of the Fermi level it is lowest (0.34) at +0.45 eV."]}, "run_times": {"this_property": ["Our DFT code, r²SCAN single point with density of states, 2 runs (9 atoms, 324 k-points, 2,312-point k-mesh for the density of states): 36 s to 1.7 min each on 16 vCPUs.", "Of these, the runs added for the analysis of the shells (methods run: r²SCAN) used 27 vCPU-minutes.", "Of these, the runs added for the analysis of the Fermi level (methods run: r²SCAN) used 9.6 vCPU-minutes.", "A calculation may also rest on runs that weren't added for it."]}}